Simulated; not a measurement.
{"formula": "Ta2CoAl3", "space_group": "R-3m", "property": "magnetic moments under pressure", "method": {"name": "r²SCAN, from cells of slightly less and more volume with the shape and atoms relaxed, at 0 K", "program": "dft", "known_error": "In our tests of r²SCAN on three strongly magnetic metals, the net moment's fall with pressure was within 12% of the measured one in two of them, but three times too small in YFe₂, and in 29 crystals whose d ln m/d ln V was 1 or more, another meta-GGA found no magnetic order in half, and typically differed by a factor of two in the rest."}, "notes": ["The values leave out spin–orbit coupling.", "The remaining notes are on the crystal's structure and ground state.", "r²SCAN can give a metal moments that are too large, or that the real one lacks, and can choose the wrong order."], "values": {"log_moment_slope_with_log_volume": 2.11, "hydrostatic_bulk_modulus_GPa": 179}, "structure": {"cell": {"a": 5.052, "c": 11.915}, "sites": [["Ta", "6c", 0, 0, 0.377], ["Co", "3a", 0, 0, 0], ["Al", "9d", 0.5, 0, 0.5]], "relaxed_in": "r²SCAN", "starting_structure": "a calculated one, made by putting other elements into a structure from the Materials Project or the Crystallography Open Database and relaxing it with the learned potential PET-OMat"}, "ground_state": {"method": "r²SCAN", "program": "dft", "energy_above_hull_meV_per_atom": 0, "magnetic_order": "antiferromagnetic"}, "notes_on_the_results": {"notes": ["With 2% less and more volume (steps of 0.02 in ln V), and the shape and atoms relaxed, in the same magnetic order, the pressure changes by +3.73 and −3.43 GPa, which is a bulk modulus of 179 GPa. Each 1% of volume changes a by 0.34% and c by 0.32%.", "The integral of the spin density's size, which is 0.32 μB per atom, changes by −4.30% when squeezed and by +4.14% when stretched, so d ln m/d ln V is 2.11."]}, "run_times": {"this_property": ["r²SCAN relaxation in a fixed cell, 5 runs (12 atoms, 500 k-points, spin-polarised): from 10 s (1 step) to 18 s (3 steps) on 16 vCPUs, summing to 70 s."]}}